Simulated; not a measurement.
{"formula": "Ba3NbO6", "space_group": "P1", "property": "phonon spectrum", "method": {"name": "harmonic phonons by finite displacements in r²SCAN", "program": "Our DFT code for the forces and phonopy 4.13 for the interpolation, with our own scripts for the force constants and sums", "known_error": "In our tests of r²SCAN, 11 of 136 crystals with a measured structure had an imaginary mode, and in 7 crystals whose lowest mode was at 20i to 73i cm⁻¹, VASP's lay within 9 cm⁻¹ of it."}, "notes": ["The force constants are from frozen waves at 8 distinct wavevectors, on a superlattice that is at least 12 Å across.", "The LO–TO splitting is from Born charges and ε∞ found by perturbation theory in our DFT code with PBEsol, on the crystal as relaxed in PBEsol, so the longitudinal modes and the highest frequency are less sure than the rest.", "The optical frequencies at Γ are without the shift of the longitudinal modes.", "The zone's boundary is listed only where a wave doubles the cell.", "The dispersion's lines are in the reciprocal axes of the conventional cell, and run from Γ up to the wave that doubles the primitive cell. A point with * is interpolated, which is least sure for the lowest branches, and can make a real mode imaginary. At ζ = 0 the longitudinal modes have their shift for that direction.", "A negative frequency is an imaginary one.", "Wavevectors q are in the reciprocal axes of the conventional cell.", "The remaining notes are on the crystal's structure and ground state.", "Where the moments lie on non-metals, the gap in r²SCAN can be far narrower than a hybrid functional's.", "r²SCAN can choose the wrong magnetic order, or give one to a crystal that really has none."], "caution": "Some of these results are doubtful; see the notes after them.", "structure": {"cell": {"a": 6.105, "b": 6.125, "c": 6.422, "alpha": 61.35, "beta": 61.5, "gamma": 61.22}, "sites": [["Ba", "1a", 0, 0, 0], ["Ba", "1a", 0.2155, 0.2688, 0.2811], ["Ba", "1a", 0.4578, 0.5027, 0.5597], ["Nb", "1a", 0.7297, 0.7628, 0.754], ["O", "1a", 0.4335, 0.9141, 0.6162], ["O", "1a", 0.4518, 0.6162, 0.1041], ["O", "1a", 0.5121, 0.0171, 0.9593], ["O", "1a", 0.8624, 0.4571, 0.6536], ["O", "1a", 0.9048, -0.0029, 0.4729], ["O", "1a", 0.9976, 0.594, 0.9234]], "relaxed_in": "r²SCAN", "starting_structure": "a calculated one from the Alexandria database"}, "values": {"has_imaginary_modes": true, "most_imaginary_frequency_cm-1": -12, "most_imaginary_at": "q = (1/2, 1/2, 1/2)", "highest_frequency_cm-1": 740, "optical_frequencies_at_gamma_cm-1": [75, 81, 99, 100, 107, 115, 119, 135, 139, 157, 162, 187, 212, 228, 260, 280, 305, 311, 330, 370, 380, 394, 446, 470, 518, 575, 728], "highest_longitudinal_frequency_at_gamma_cm-1": 738, "frequencies_at_zone_boundary_cm-1": {"q = (1/2, 1/2, 1/2)": [-12, 48, 70, 72, 81, 82, 84, 107, 129, 131, 146, 150, 154, 173, 183, 197, 239, 257, 280, 307, 329, 353, 361, 407, 425, 471, 495, 542, 620, 725], "q = (1/2, 0, 0)": [-8, 50, 63, 73, 77, 86, 105, 112, 127, 130, 140, 148, 159, 172, 189, 205, 244, 260, 281, 314, 339, 343, 379, 389, 413, 467, 511, 561, 612, 734], "q = (0, 1/2, 0)": [20, 44, 60, 64, 75, 87, 103, 113, 129, 133, 139, 154, 158, 170, 196, 206, 245, 260, 285, 311, 331, 357, 364, 391, 396, 466, 507, 520, 623, 726], "q = (0, 0, 1/2)": [30, 54, 61, 65, 71, 82, 95, 113, 118, 134, 137, 147, 156, 163, 187, 194, 244, 258, 266, 312, 314, 359, 373, 404, 407, 470, 487, 560, 617, 735], "q = (1/2, 1/2, 0)": [30, 48, 60, 69, 76, 87, 90, 99, 107, 114, 133, 149, 163, 174, 191, 201, 246, 255, 290, 300, 333, 344, 382, 390, 430, 462, 471, 522, 640, 725], "q = (0, 1/2, 1/2)": [36, 41, 63, 70, 84, 86, 92, 99, 106, 128, 144, 153, 166, 171, 197, 205, 235, 252, 285, 316, 324, 354, 378, 389, 416, 443, 492, 550, 616, 726], "q = (1/2, 0, 1/2)": [50, 62, 71, 75, 81, 89, 95, 99, 108, 125, 141, 155, 167, 176, 187, 202, 241, 255, 276, 318, 342, 357, 367, 386, 413, 473, 483, 570, 605, 725]}, "dispersion_cm-1": {"(ζ, 0, 0)": {"ζ = 0": [0, 0, 0, 81, 85, 100, 101, 111, 115, 125, 137, 142, 158, 176, 203, 212, 231, 260, 280, 308, 328, 354, 370, 385, 394, 464, 507, 543, 595, 736], "ζ = 1/4*": [33, 41, 62, 74, 82, 88, 99, 112, 115, 126, 135, 143, 160, 176, 196, 207, 241, 262, 275, 311, 335, 351, 371, 388, 403, 466, 509, 554, 602, 736], "ζ = 1/2": [-8, 50, 63, 73, 77, 86, 105, 112, 127, 130, 140, 148, 159, 172, 189, 205, 244, 260, 281, 314, 339, 343, 379, 389, 413, 467, 511, 561, 612, 734]}, "(0, ζ, 0)": {"ζ = 0": [0, 0, 0, 78, 88, 99, 104, 108, 115, 119, 136, 147, 161, 171, 197, 212, 229, 273, 289, 305, 330, 333, 371, 381, 395, 454, 483, 520, 620, 730], "ζ = 1/24*": [-8, 11, 14, 78, 87, 99, 104, 108, 114, 119, 136, 146, 161, 171, 198, 212, 229, 273, 289, 305, 330, 333, 371, 382, 395, 454, 483, 520, 620, 730], "ζ = 1/4*": [31, 39, 62, 67, 78, 89, 97, 108, 119, 124, 142, 146, 159, 171, 198, 211, 237, 264, 287, 308, 331, 346, 367, 388, 395, 461, 491, 522, 621, 729], "ζ = 1/2": [20, 44, 60, 64, 75, 87, 103, 113, 129, 133, 139, 154, 158, 170, 196, 206, 245, 260, 285, 311, 331, 357, 364, 391, 396, 466, 507, 520, 623, 726]}, "(0, 0, ζ)": {"ζ = 0": [0, 0, 0, 75, 81, 99, 101, 107, 115, 121, 138, 144, 160, 177, 187, 213, 235, 262, 280, 307, 321, 352, 375, 394, 394, 451, 482, 534, 611, 736], "ζ = 1/24*": [-3, 7, 14, 75, 81, 99, 101, 107, 115, 120, 138, 143, 160, 177, 187, 213, 235, 262, 280, 307, 321, 352, 375, 394, 394, 452, 482, 534, 611, 736], "ζ = 1/4*": [29, 37, 64, 68, 80, 88, 97, 106, 115, 119, 137, 141, 158, 175, 187, 204, 240, 260, 272, 306, 321, 356, 373, 398, 401, 460, 487, 545, 615, 736], "ζ = 1/2": [30, 54, 61, 65, 71, 82, 95, 113, 118, 134, 137, 147, 156, 163, 187, 194, 244, 258, 266, 312, 314, 359, 373, 404, 407, 470, 487, 560, 617, 735]}}, "density_of_states": {"bin_width_cm-1": 40, "percent_of_modes": [3, 12, 14, 12, 9, 4, 7, 5, 6, 6, 4, 4, 3, 2, 1, 3, 0, 0, 3], "percent_imaginary": "<0.1"}, "mean_frequency_cm-1": null, "zero_point_energy_meV_per_atom": null, "vibrational_entropy_J_per_K_mol_atoms": null, "isochoric_heat_capacity_J_per_K_mol_atoms": null}, "ground_state": {"method": "r²SCAN", "program": "our DFT code", "energy_above_hull_meV_per_atom": 93, "magnetic_order": "ferromagnetic", "kind_of_order_is_decided_in_this_method": false}, "notes_on_the_results": {"notes": ["There are imaginary modes at 2 of the 8 wavevectors that were calculated. The lowest calculated mode is 12i cm⁻¹ at q = (1/2, 1/2, 1/2). It has 72% of its kinetic energy on Ba and 27% on O. O moves furthest. So the crystal would probably distort at 0 K, unless zero-point motion prevents it. Heat can make such a structure stable, which harmonic phonons can't show.", "The sums over the modes don't count as values, since they need every mode to be real. With every imaginary mode taken as a real one of the same size, the sums over the zone give a mean frequency of 254 cm⁻¹, a zero-point energy of 47.3 meV per atom, and at 298 K an entropy of 29.0 and a heat capacity of 21.3 J/(K·mol of atoms). The lowest gap in the spectrum runs from 216 to 228 cm⁻¹.", "The forces are those of its calculated ferromagnetic order at 0 K.", "The remaining notes are on the crystal's structure and ground state.", "The magnetic order is undecided, since the lowest states are too close to rank with confidence.", "The gap depends on the order: in r²SCAN and on the same k-points, another state, with opposed spins and no net moment, has a gap that is 0.05 eV wider."]}, "run_times": {"this_property": ["Our DFT code, r²SCAN single point, 280 runs (spin-polarised): from 14 s (10 atoms, 192 k-points) to 87 s (20 atoms, 96 k-points) on 16 vCPUs (AMD EPYC), summing to 2.6 h.", "Our DFT code, PBEsol single point (10 atoms, 60 k-points, spin-polarised): 19 s on 4 vCPUs (AMD EPYC).", "Our DFT code, PBEsol single point (10 atoms, 6×6×6 k-mesh, spin-polarised): 19 s on 16 vCPUs (AMD EPYC).", "Our DFT code, PBEsol relaxation (10 atoms, 5×5×5 k-mesh, spin-polarised, 9 steps): 35 s on 16 vCPUs (AMD EPYC).", "Our DFT code, PBEsol single point with band energies, 2 runs (10 atoms, 6×6×6 k-mesh, spin-polarised): 25 s (bands at 74 k-points) and 41 s (bands at 422 k-points) on 16 vCPUs (AMD EPYC).", "Our DFT code, PBEsol DFPT permittivity and Born charges with their ground state (10 atoms, 6×6×6 k-mesh, 6×6×6 k-mesh for the field's response in a reduced basis, 800-point k-mesh for the sum of the electric susceptibility, spin-polarised): 3.4 min on 16 vCPUs (AMD EPYC).", "phonopy, phonon spectrum and thermal properties from given force constants (10 atoms): 5 s on 4 vCPUs (AMD EPYC).", "phonopy, phonon density of states from given force constants (10 atoms): 3 s on 4 vCPUs (AMD EPYC).", "phonopy, phonon dispersion from given force constants (10 atoms): 2 s on 4 vCPUs (AMD EPYC).", "Together these used 44 vCPU-hours."]}}